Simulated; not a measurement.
{"formula": "Zr2Co21B6", "space_group": "Fm-3m", "property": "vacancy", "of": {"defect": "B vacancy", "charge": 0}, "method": {"name": "r²SCAN supercell, relaxed in a fixed cell", "program": "dft", "known_error": "In 25 pure metals the vacancy's energy was 0.3 eV from the measured one on average and up to 1.1 eV off; no alloy or metallic compound was checked, and of magnetic compounds only two oxides, whose O vacancies were 0.3 and 0.9 eV too high."}, "notes": ["It is in a ferromagnetic supercell of 116 atoms that repeats every 10.5 Å.", "In the compound the chemical potential of B is at most its element's, and wherever it is lower, the vacancy costs less by as much.", "The remaining notes are on the crystal's structure and ground state.", "r²SCAN puts the magnetic metals Cr, Fe and Co too low in energy beside many of their compounds, so one that has been made can seem unstable, most of all where that element is among its competing phases.", "r²SCAN can give a metal moments that are too large, or that the real one lacks, and can choose the wrong order."], "values": {"formation_energy_with_its_atom_put_in_its_element_eV": 1.99, "the_same_with_no_atom_moved_eV": 2.13, "element_as": "α-rhombohedral B (space group R-3m)", "change_of_net_moment_muB": 1.0}, "structure": {"cell": {"a": 10.542}, "sites": [["Zr", "8c", 0.25, 0.25, 0.25], ["Co", "4a", 0, 0, 0], ["Co", "32f", 0.3865, 0.3865, 0.3865], ["Co", "48h", 0, 0.1717, 0.1717], ["B", "24e", 0.2704, 0, 0]], "relaxed_in": "r²SCAN", "starting_structure": "a measured one from the Crystallography Open Database"}, "ground_state": {"method": "r²SCAN", "program": "dft", "energy_above_hull_meV_per_atom": 55, "magnetic_order": "ferromagnetic"}, "notes_on_the_results": {"notes": ["Relaxing moves the nearest atoms: 8 Co by 0.06 Å inwards on average.", "A learned potential (PET-OMat) gave DFT its first guess, and found no other low minimum by pushing the atoms around this vacancy."]}, "run_times": {"this_property": ["Choice of a supercell: 2 s on 16 vCPUs (AMD EPYC).", "The learned potential PET-OMat, relaxations of a supercell with a vacancy (115 atoms, 1 defect position): 31 s on 16 vCPUs (Intel Xeon).", "r²SCAN relaxation in a fixed cell, 2 runs (3×3×3 k-mesh, spin-polarised): 3.6 min (116 atoms, 4 steps) and 8.4 min (115 atoms, 9 steps) on 16 vCPUs (AMD EPYC).", "r²SCAN single point, 3 runs (spin-polarised): from 39 s (29 atoms, 8×8×8 k-mesh) to 12 min (115 atoms, 128 k-points) on 16 vCPUs (AMD EPYC), summing to 16 min.", "r²SCAN single point (29 atoms, 108 k-points, spin-polarised): 26 s on 4 vCPUs (AMD EPYC).", "Together these used 7.5 vCPU-hours.", "Its runs, timed or not, include those on the perfect crystal, but not any shared ones behind its element's energy."]}}